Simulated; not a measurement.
{"formula": "ZnWO4", "space_group": "P2_1/c", "property": "relaxed structure and formation energy", "method": {"name": "r²SCAN", "program": "dft", "known_error": "On oxides and halides in our tests, it missed measured formation enthalpies by 0.07 eV per atom and volumes by 1% on average. Its competing phases and elements may have used any of our builds. Put on one zero, their energies agreed within 0.13 meV per atom in nine of ten, but about one magnetic run in fifty ended in another state."}, "notes": ["A learned potential took the relaxation's first steps, and DFT finished it. No distortion of lower symmetry was looked for, except any that an order of spins or orbitals brings, so the crystal may be unstable against one.", "The values with spin–orbit coupling rest on a further run, with no atom moved. All the others leave it out.", "The hull is built from a list of measured and predicted phases of these elements, in the same method. Most of those were relaxed by a learned potential and then loosely by DFT, which in a few left the potential's cell as it was.", "In our tests the cohesive energies of 22 transition metals missed by 0.4 eV per atom on average, and a compound carries its elements' errors in proportion.", "A label such as O1 counts that element's sites, in the structure's order.", "The formation energy is relative to hcp Zn, bcc W and O₂ molecules."], "values": {"formation_energy_eV_per_atom": -2.036, "energy_above_hull_meV_per_atom": 105, "cohesive_energy_eV_per_atom": 5.5, "band_gap_eV": 1.09, "gap_is_direct": true, "least_direct_gap_eV": 1.09, "density_g_per_cm3": 7.8, "volume_Å3_per_atom": 11.11, "magnetic_order": "none", "formation_energy_with_spin_orbit_eV_per_atom": -2.027, "band_gap_with_spin_orbit_eV": 1.08, "least_direct_gap_with_spin_orbit_eV": 1.08, "dimensions_of_bonding": 3, "is_polar": false, "nearest_neighbours_Å": {"W–O": 1.86, "Zn–O": 2.01}, "neighbours": {"Zn": "6 O (2 at 2.01, 2 at 2.16 and 2 at 2.17 Å) [ZnO₆ octahedron, angles 74 to 106°]", "W": "6 O (2 at 1.86, 2 at 1.93 and 2 at 1.97 Å) [WO₆ octahedron]", "O1": "1 W at 1.86 Å and 2 Zn at 2.01 and 2.17 Å", "O2": "2 W at 1.93 and 1.97 Å and 1 Zn at 2.16 Å"}, "shortest_distances_of_other_pairs_Å": {"Zn–W": 3.09, "Zn–Zn": 3.63, "W–W": 3.63}, "lowest_mixture_of_other_formulas": [{"formula": "WO3", "space_group": "Pbcn", "share_of_atoms": 0.667, "formation_energy_eV_per_atom": -2.313, "structure_is_from": "the Materials Project"}, {"formula": "ZnO", "space_group": "P6_3mc", "share_of_atoms": 0.333, "formation_energy_eV_per_atom": -1.636, "structure_is_from": "the Materials Project"}], "energy_above_that_mixture_meV_per_atom": 52}, "measured": ["Measured on ZnWO4 (P2/c): density 7.87 g/cm³.", "Measured on ZnWO4 (sanmartinite (wolframite type), P2/c): density 7.872 g/cm³ (298 K, X-ray density, X-ray diffraction).", "Measured on ZnWO4 (monoclinic, P2/c): formation enthalpy -1230.9 kJ/mol (298 K).", "Measured on ZnWO4 (P2/c): formation enthalpy -293 kcal/mol (298 K).", "Measured on ZnWO4 (P2/c): formation enthalpy -1231 kJ/mol, or -2.126 eV/atom (298 K, Kubaschewski's thermochemical tables).", "Measured on ZnWO4 (P2/c): volume 11.07 Å³/atom (293 K, diffraction).", "Measured on ZnWO4 (P2/c): volume 11.03 Å³/atom (diffraction)."], "structure": {"cell": {"a": 5.543, "b": 4.673, "c": 5.565, "beta": 112.39}, "sites": [["Zn", "2a", 0, 0, 0], ["W", "2d", 0.5, 0, 0.5], ["O", "4e", 0.1815, 0.1894, 0.3835], ["O", "4e", 0.3667, 0.7208, 0.6833]], "relaxed_in": "r²SCAN", "before_relaxation": {"source": "a calculated one from the Alexandria database", "space_group": "P2_1/c", "cell": {"a": 5.661, "b": 4.768, "c": 5.652, "beta": 112.57}, "sites": [["Zn", "2a", 0, 0, 0], ["W", "2d", 0.5, 0, 0.5], ["O", "4e", 0.1803, 0.1864, 0.3806], ["O", "4e", 0.367, 0.7198, 0.6814]]}}, "notes_on_the_results": {"notes": ["Through its 6 O, Zn shares edges with 2 W, and corners with 4 Zn (Zn–O–Zn 121°) and 4 W. Through its 6 O, W shares edges with 2 Zn, and corners with 4 Zn and 4 W (W–O–W 138°).", "The crystal lies 105 meV per atom above another structure of this formula, a measured one (COD 1520641) in space group P2/c. That structure has a formation energy of −2.141 eV per atom and 11.0 Å³ per atom, and is listed with 12 atoms in its primitive cell. On its own mesh of k-points, that structure's gap is 3.4 eV in r²SCAN.", "No moments survive from a start with parallel spins.", "The band gap is direct, at the zone-boundary point k = (0.5, 0, 0). Here k is in the reciprocal axes of the conventional cell.", "At its size, the gap in r²SCAN is typically 20 to 40% too narrow, by our tests, and can be under half the real one."]}, "run_times": {"relaxation_and_ground_state": ["The learned potential PET-MAD, first guess at the structure, which DFT may not use (12 atoms): 13 s on 4 vCPUs (AMD EPYC).", "r²SCAN single point, 3 runs (12 atoms): from 7 s (60 k-points) to 19 s (256 k-points) on 4 vCPUs (AMD EPYC), summing to 41 s.", "r²SCAN relaxation (12 atoms, 64 k-points, 6 steps): 13 s on 4 vCPUs (AMD EPYC).", "r²SCAN single point with band energies (12 atoms, 64 k-points, bands at 165 k-points): 8 s on 16 vCPUs (AMD EPYC).", "r²SCAN single point with band energies (12 atoms, 64 k-points, bands at 5 k-points): 8 s on 4 vCPUs (AMD EPYC).", "r²SCAN+SOC single point with band energies (12 atoms, 60 k-points, bands at 11 k-points): 7 s on 16 vCPUs (AMD EPYC).", "Together these used 9.0 vCPU-minutes."]}}